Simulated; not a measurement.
{"formula": "NiMn2O6", "space_group": "C2/m", "property": "band gap", "method": {"name": "HSE06, without phonons or spin–orbit coupling", "program": "dft", "known_error": "In our tests on 44 magnetic insulators of 3d metals, HSE06 missed the measured gap, mostly an edge of absorption, by 0.7 eV on average, and was usually too wide."}, "notes": ["The least direct gap is taken within one spin.", "If this gap lies between the filled and the empty d levels of Ni, HSE06 may overstate it, since in pyrite it sets such levels over 1 eV farther apart than GW does (Zhang and Jiang, 2021, Front. Chem. 9, 747972).", "HSE06's band edges were sought on its k-mesh, at points where the ground state's bands lie at or near their edges, and where its own levels pointed to a narrower gap. So a place that symmetry doesn't fix is usually taken from those bands, and is only rough.", "Excitations within a partly filled d shell can absorb light far below this gap.", "Coordinates of k are in the reciprocal axes of the conventional cell.", "The remaining notes are on the crystal's structure and ground state.", "r²SCAN+U+rVV10 can choose the wrong magnetic order, or give one to a crystal that really has none."], "values": {"band_gap_eV": 2.69, "gap_type": "indirect", "valence_top_at": "near k = (0.33, 0.13, 0.02)", "conduction_bottom_at": "near k = (0.26, 1, −0.07)", "least_direct_gap_eV": 2.92, "least_direct_gap_at": "near k = (0.18, 0.82, −0.09)", "sizes_of_the_largest_moments_within_atomic_spheres_μB": {"Mn": 2.67}}, "structure": {"cell": {"a": 4.906, "b": 8.498, "c": 8.946, "beta": 100.5}, "sites": [["Ni", "2a", 0, 0, 0], ["Ni", "2d", 0, 0.5, 0.5], ["Mn", "4g", 0, 0.3334, 0], ["Mn", "4h", 0, 0.1666, 0.5], ["O", "4i", 0.1355, 0, 0.3925], ["O", "4i", 0.2925, 0, 0.8923], ["O", "8j", 0.1285, 0.3357, 0.3922], ["O", "8j", 0.1999, 0.1644, 0.1077]], "relaxed_in": "r²SCAN+U+rVV10 (U = 2.4 eV on Ni and 1.7 eV on Mn)", "starting_structure": "a calculated one from the Alexandria database"}, "ground_state": {"method": "r²SCAN+U+rVV10", "program": "dft", "energy_above_hull_meV_per_atom": 146, "band_gap_eV": 1.5, "magnetic_order": "ferromagnetic", "kind_of_order_is_decided_in_this_method": false}, "notes_on_the_results": {"notes": ["Both edges belong to the majority spin.", "The remaining notes are on the crystal's structure and ground state.", "The crystal's relaxation began in space group Cmce with 18 atoms in the primitive cell, and didn't keep that symmetry.", "Another structure of this formula, one built by analogy with a form of NiV₂O₆, in space group P-1, lies 25 meV per atom below the crystal."]}, "run_times": {"this_property": ["HSE06 single point with band energies (18 atoms, 45 k-points, bands at 11 k-points, spin-polarised): 29 s on 16 vCPUs (AMD EPYC)."]}}